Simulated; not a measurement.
{"formula": "Hf3Rh2PdGaAl2", "space_group": "Amm2", "property": "Bader charges", "method": {"name": "r²SCAN, with Bader's analysis of the density", "program": "our DFT code", "known_error": "In our tests on over 100 crystals, our DFT code's and VASP's mean charges of an element differed by 0.01 e in the median, and by about 0.3 e at most, in perchlorates, where our DFT code's match a calculation with all the electrons."}, "notes": ["A Bader charge is not an oxidation state: in a salt it's usually smaller, and in an alloy it also counts how the atoms share the space.", "Our own script averages the atoms' charges, and gives any maximum of the density on a bond between two like atoms of a non-metal or metalloid to those atoms.", "Electrons between the atoms, as in an electride, count as an atom's unless the density has a maximum there.", "The values leave out spin–orbit coupling."], "structure": {"cell": {"a": 3.304, "b": 12.536, "c": 7.319}, "sites": [["Hf", "2a", 0, 0, 0], ["Hf", "4d", 0, 0.1993, 0.3956], ["Rh", "4e", 0.5, 0.1687, 0.0929], ["Pd", "2a", 0, 0, 0.5952], ["Ga", "2b", 0.5, 0, 0.324], ["Al", "4e", 0.5, 0.1321, 0.7313]], "relaxed_in": "r²SCAN", "starting_structure": "a calculated one from the Open Quantum Materials Database"}, "values": {"mean_charges_e": {"Hf": 1.63, "Rh": -2.34, "Pd": -2.41, "Ga": -0.25, "Al": 1.22}, "mean_basin_volumes_Å3": {"Hf": 13.9, "Rh": 24.4, "Pd": 25.1, "Ga": 16.3, "Al": 9.9}}, "ground_state": {"method": "r²SCAN", "program": "our DFT code", "energy_above_hull_meV_per_atom": 7, "magnetic_order": "none"}, "run_times": {"this_property": ["Our DFT code, r²SCAN single point with Bader charges (9 atoms, 600 k-points): 71 s on 4 vCPUs (AMD EPYC)."]}}